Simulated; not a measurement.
{"formula": "Sr6Mg7H26", "space_group": "C2/m", "property": "band gap under pressure", "method": {"name": "r²SCAN, from cells of slightly less and more volume with the shape and atoms relaxed, at 0 K", "program": "dft", "known_error": "In our tests of r²SCAN on nine mostly stiff crystals without moments, the gap's dE/d ln V was on average 1.0 eV from the measured one and its dE/dP 7 meV per GPa, though a soft crystal's error per GPa can be many times that."}, "notes": ["The remaining notes are on the crystal's structure and ground state.", "The measured crystal that matches it was made under high pressure, and may be only metastable at normal pressure.", "The gap in r²SCAN is typically 20 to 30% too narrow, by our tests."], "caution": "Some of these results are doubtful; see the notes after them.", "values": {"gap_slope_with_pressure_meV_per_GPa": -20.0, "gap_slope_with_log_volume_eV": 0.81, "least_direct_gap_slope_with_log_volume_eV": 0.71, "hydrostatic_bulk_modulus_GPa": 40.7}, "structure": {"cell": {"a": 18.14, "b": 5.618, "c": 11.55, "beta": 128.45}, "sites": [["Sr", "4i", 0.1443, 0, 0.4064], ["Sr", "4i", 0.1598, 0, 0.9018], ["Sr", "4i", 0.3512, 0, 0.8455], ["Mg", "2a", 0, 0, 0], ["Mg", "4h", 0, 0.2441, 0.5], ["Mg", "4i", 0.2783, 0, 0.2901], ["Mg", "4i", 0.4844, 0, 0.2207], ["H", "4i", 0.0931, 0, 0.5771], ["H", "4i", 0.1291, 0, 0.1684], ["H", "4i", 0.3503, 0, 0.0764], ["H", "4i", 0.3849, 0, 0.6708], ["H", "4i", 0.4122, 0, 0.4231], ["H", "8j", 0.0124, 0.2264, 0.6789], ["H", "8j", 0.0263, 0.2535, 0.9162], ["H", "8j", 0.2452, 0.2588, 0.6193], ["H", "8j", 0.2483, 0.2662, 0.8537]], "relaxed_in": "r²SCAN", "starting_structure": "a measured one, of the deuterated compound, from the Crystallography Open Database"}, "ground_state": {"method": "r²SCAN", "program": "dft", "energy_above_hull_meV_per_atom": 3, "band_gap_eV": 3.49, "magnetic_order": "none"}, "notes_on_the_results": {"notes": ["With 2% less and more volume (steps of 0.02 in ln V), and the shape and atoms relaxed, the pressure changes by +0.85 and −0.78 GPa, which is a bulk modulus of 40.7 GPa. Each 1% of volume changes a by 0.33%, b by 0.26% and c by 0.32%, and the angles too.", "The r²SCAN gap changes by −18 meV when squeezed and by +15 meV when stretched, so dE/d ln V is 0.81 eV and dE/dP is −20.0 meV per GPa.", "The least direct gap changes by −15 meV when squeezed and by +14 meV when stretched, so its dE/d ln V is 0.71 eV and its dE/dP is −17.5 meV per GPa.", "Its elastic constants didn't settle whether the structure is mechanically stable, and these results are for it with its symmetry kept.", "A slope of under 1 eV in the volume is within the method's error, so even its sign is unsure."]}, "run_times": {"this_property": ["r²SCAN relaxation in a fixed cell, 9 runs (39 atoms, 80 k-points): from 19 s (2 steps) to 28 s (4 steps) on 16 vCPUs (AMD EPYC), summing to 3.5 min.", "r²SCAN single point with band energies, 3 runs (39 atoms, 24 k-points): from 8 s (bands at 30 k-points) to 19 s (bands at 54 k-points) on 16 vCPUs (AMD EPYC), summing to 44 s.", "Together these used 68 vCPU-minutes."]}}